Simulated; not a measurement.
{"formula": "Pt4Au", "space_group": "Immm", "property": "plasma frequency and Fermi velocity", "method": {"name": "r²SCAN", "program": "The DFT code and BoltzTraP2 26.3.1", "known_error": "In our tests on 28 metals, its plasma frequencies missed the measured ones by 13% in the median and were mostly too high, most of all in the magnets Fe and FeSn, at 1.7 and 2.6 times the measured."}, "notes": ["BoltzTraP2 interpolated the bands from 2886 irreducible k-points. The sums over the Fermi surface are at 300 K, without spin–orbit coupling. The plasma frequency is Drude's, unscreened. All electrons are taken to have one mean free path λ, which isn't calculated. Correlations that make electrons heavier are left out."], "values": {"plasma_frequency_eV": 5.47, "rms_fermi_velocity_1e5_m_per_s": 3.46, "resistivity_times_mean_free_path_1e-16_ohm_m2": 7.02, "lowest_plasma_frequency_eV": 4.19, "highest_plasma_frequency_eV": 6.45, "resistivity_times_mean_free_path_along_best_axis_1e-16_ohm_m2": 5.23, "resistivity_times_mean_free_path_along_worst_axis_1e-16_ohm_m2": 11.7}, "structure": {"cell": {"a": 2.817, "b": 3.948, "c": 14.116}, "sites": [["Pt", "4i", 0, 0, 0.2019], ["Pt", "4i", 0, 0, 0.3976], ["Au", "2a", 0, 0, 0]], "relaxed_in": "r²SCAN", "starting_structure": "a calculated one from the Alexandria database"}, "ground_state": {"method": "r²SCAN", "program": "dft", "energy_above_hull_meV_per_atom": 44, "magnetic_order": "none"}, "notes_on_the_results": {"notes": ["The plasma frequency is 6.45 eV along a, 5.54 along b and 4.19 along c, with a root mean square of 5.47. On their own k-mesh, these sums have 1.50 states per eV and atom at the Fermi level.", "The resistivity times λ is 5.23 × 10⁻¹⁶ Ω m² along a, 6.65 along b and 11.7 along c, with a harmonic mean of 7.02.", "The remaining notes are on the crystal's structure and ground state.", "Another structure of this formula, one built by analogy with a form of Pt₄Ag, in space group R-3m, lies 18 meV per atom below the crystal."]}, "run_times": {"this_property": ["r²SCAN single point with band energies, 5 runs (5 atoms, 560 k-points): from 23 s (bands at 176 k-points) to 33 s (bands at 320 k-points) on 4 vCPUs (Intel Xeon), summing to 2.4 min.", "r²SCAN single point with band energies, 3 runs (5 atoms, 560 k-points): from 7 s (bands at 1,104 k-points) to 22 s (bands at 1,443 k-points) on 16 vCPUs, summing to 38 s.", "BoltzTraP2, band interpolation and Boltzmann transport, 4 runs (5 atoms, 10 bands): from 21 s (420 irreducible k-points) to 57 s (2,886 irreducible k-points) on 4 vCPUs (Intel Xeon), summing to 2.1 min.", "Together these used 28 vCPU-minutes."]}}